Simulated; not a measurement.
{"formula": "Rb2MgGaSb2", "space_group": "Ibam", "property": "plasma frequency and Fermi velocity", "method": {"name": "r²SCAN+rVV10", "program": "The DFT code and BoltzTraP2 26.3.1", "known_error": "In our tests on 28 metals, its plasma frequencies missed the measured ones by 13% in the median and were mostly too high, most of all in the magnets Fe and FeSn, at 1.7 and 2.6 times the measured."}, "notes": ["BoltzTraP2 interpolated the bands from 13328 irreducible k-points. The sums over the Fermi surface are at 300 K, without spin–orbit coupling. The plasma frequency is Drude's, unscreened. All electrons are taken to have one mean free path λ, which isn't calculated. Correlations that make electrons heavier are left out."], "caution": "Some of these results are doubtful; see the notes after them.", "structure": {"cell": {"a": 6.993, "b": 16.321, "c": 6.998}, "sites": [["Rb", "8j", 0.2412, 0.3282, 0], ["Mg", "4a", 0, 0, 0.25], ["Ga", "4b", 0.5, 0, 0.25], ["Sb", "8j", 0.2479, 0.5931, 0]], "relaxed_in": "r²SCAN+rVV10", "starting_structure": "a calculated one from the Alexandria database"}, "values": {"plasma_frequency_eV": 2.33, "rms_fermi_velocity_1e5_m_per_s": 7.52, "resistivity_times_mean_free_path_1e-16_ohm_m2": 68.6, "lowest_plasma_frequency_eV": 0.08, "highest_plasma_frequency_eV": 3.22, "resistivity_times_mean_free_path_along_best_axis_1e-16_ohm_m2": 35.9, "resistivity_times_mean_free_path_along_worst_axis_1e-16_ohm_m2": null}, "ground_state": {"method": "r²SCAN+rVV10", "program": "dft", "energy_above_hull_meV_per_atom": 58, "magnetic_order": "none"}, "notes_on_the_results": {"notes": ["The plasma frequency is 3.22 eV along c, 2.41 along a and 0.08 along b, with a root mean square of 2.33. On their own k-mesh, these sums have 0.12 states per eV and atom at the Fermi level.", "The resistivity times λ is 35.9 × 10⁻¹⁶ Ω m² along c, 63.0 along a and 54000 along b, with a harmonic mean of 68.6. A product of over 999 isn't given as a value, since it is only rough, and the k-mesh's noise can make it far too low.", "These figures aren't quite converged: between the two densest k-meshes that were used, the lowest, the middle and the highest plasma frequency differ by 0.07, 0.00 and 0.03 eV, and their root mean square by 1%.", "A plasma frequency under 0.2 eV may be mostly the k-mesh's noise."]}, "run_times": {"this_property": ["r²SCAN+rVV10 single point with band energies, 18 runs (12 atoms, 120 k-points): from 11 s (bands at 40 k-points) to 3.4 min (bands at 2,665 k-points) on 16 vCPUs, summing to 27 min.", "BoltzTraP2, band interpolation and Boltzmann transport, 5 runs (12 atoms, 2 bands): from 2 s (40 irreducible k-points) to 15 s (1,752 irreducible k-points) on 4 vCPUs (AMD EPYC), summing to 25 s.", "BoltzTraP2, band interpolation and Boltzmann transport, 2 runs (12 atoms, 2 bands): 93 s (4,911 irreducible k-points) and 9.9 min (13,328 irreducible k-points) on 32 vCPUs (AMD EPYC).", "Together these used 13 vCPU-hours."]}}